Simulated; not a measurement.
{"formula": "IrTe6Br3", "space_group": "R-3c", "property": "Mössbauer parameters", "of": {"nucleus": "193Ir"}, "method": {"name": "r²SCAN+rVV10", "program": "dft", "known_error": "These runs use's own PAW data, which differ from the ground state's."}, "notes": ["Spin–orbit coupling is left out, which can move the gradients at and beside Ir and Te. In our tests it moved some heavy elements' by next to nothing, and Bi's in Bi₂Se₃ by over half.", "The remaining notes are on the crystal's structure and ground state.", "In our tests on compounds of Rh, Ir, Pd, Pt or Au with oxygen or a halogen, the gap in r²SCAN+rVV10 was typically 30 to 50% narrower than HSE06's, which may itself be too wide.", "With spin–orbit coupling a gap in r²SCAN+rVV10 is usually too narrow, so it needn't be nearer the real one than the gap without."], "caution": "The crystal's structure or ground state is in some doubt; see the notes after the results.", "values": {"sites": {"Ir": {"isomer_shift_mm_per_s": -0.93, "quadrupole_splitting_mm_per_s": -0.42, "Vzz_1e21_V_per_m2": -2.72, "asymmetry": 0, "Vzz_axis": "along c"}}}, "structure": {"cell": {"a": 14.773, "c": 9.832}, "sites": [["Ir", "6a", 0, 0, 0.25], ["Te", "36f", 0.0746, 0.1715, 0.0951], ["Br", "18e", 0.7296, 0, 0.25]], "relaxed_in": "r²SCAN+rVV10", "starting_structure": "a calculated one from the Materials Project"}, "ground_state": {"method": "r²SCAN+rVV10", "program": "dft", "energy_above_hull_meV_per_atom": 0, "magnetic_order": "none"}, "notes_on_the_results": {"notes": ["The parameters are for atoms at rest. Velocities are for the γ ray of 73 keV. The splitting has the sign of eQVzz, for the ground level's tabulated quadrupole moment Q of +751 mb (Stone, IAEA, INDC(NDS)-0833, 2021).", "By Löwdin's projections in the DFT code, Ir's d orbitals hold 8.12 electrons, and dxy + dx²−y² − (dxz + dyz)/2 − dz² is −0.05, with z along the axis of Vzz. These counts move charge from anions to cations, so they compare only between sites with like neighbours, and to about 0.03 electron. A positive imbalance makes Vzz more positive, but uneven p orbitals, which aren't counted, often outweigh it.", "The isomer shift is against Ir metal, from the density at the nucleus by a straight line that is fitted to the measured shifts of 7 sites. So few sites make the known error itself unsure, and five of them are complex ions, which we calculated in salts of our own choice.", "The remaining notes are on the crystal's structure and ground state.", "The ground state's band edges weren't searched for again with spin–orbit coupling, so its gap with that may be too wide."]}, "run_times": {"this_property": ["r²SCAN+rVV10 single point with electric field gradients (20 atoms, 4×4×4 k-mesh): 27 s on 4 vCPUs (Intel Xeon).", "r²SCAN+rVV10 single point (20 atoms, 4×4×4 k-mesh): 18 s on 16 vCPUs (AMD EPYC).", "Together these used 6.6 vCPU-minutes."]}}